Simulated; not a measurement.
{"formula": "ScAu2In2", "space_group": "Pmmn", "property": "electric field gradients and quadrupole couplings", "method": {"name": "r²SCAN", "program": "dft", "known_error": "These runs use's own PAW data, which differ from the ground state's."}, "notes": ["The gradients are for atoms at rest. Vzz is the tensor's principal value of largest size. A coupling is the size of eQVzz/h, for the isotope's tabulated quadrupole moment Q (Stone, IAEA, INDC(NDS)-0833, 2021). A site's number counts its element's sites in the structure's order.", "Spin–orbit coupling is left out, which can move the gradients at and beside Au and In. In our tests it moved some heavy elements' by next to nothing, and Bi's in Bi₂Se₃ by over half.", "At Sc, In1 and In2, a coarser mesh of k-points may change the gradient by up to a quarter, or by 0.04 × 10²¹ V/m² where it is small."], "structure": {"origin_choice": 2, "cell": {"a": 4.762, "b": 4.781, "c": 9.521}, "sites": [["Sc", "2a", 0.25, 0.25, 0.171], ["Au", "2b", 0.25, 0.75, 0.0147], ["Au", "2b", 0.25, 0.75, 0.6656], ["In", "2a", 0.25, 0.25, 0.5014], ["In", "2a", 0.25, 0.25, 0.827]], "relaxed_in": "r²SCAN", "starting_structure": "a calculated one from the Alexandria database"}, "values": {"sites": {"Sc": {"Vzz_1e21_V_per_m2": -1.84, "asymmetry": 0.75, "isotope": "45Sc", "quadrupole_coupling_size_MHz": 9.77, "highest_NQR_line_MHz": 1.97}, "Au1": {"Vzz_1e21_V_per_m2": 11.3, "asymmetry": 0.69, "Vzz_axis": "along b", "isotope": "197Au", "quadrupole_coupling_size_MHz": 150, "highest_NQR_line_MHz": 80.5}, "Au2": {"Vzz_1e21_V_per_m2": -7.01, "asymmetry": 0.66, "Vzz_axis": "along b", "isotope": "197Au", "quadrupole_coupling_size_MHz": 92.7, "highest_NQR_line_MHz": 49.6}, "In1": {"Vzz_1e21_V_per_m2": -6.89, "asymmetry": 0.07, "isotope": "115In", "quadrupole_coupling_size_MHz": 129, "highest_NQR_line_MHz": 21.4}, "In2": {"Vzz_1e21_V_per_m2": -4.31, "asymmetry": 0.04, "isotope": "115In", "quadrupole_coupling_size_MHz": 80.4, "highest_NQR_line_MHz": 13.4}}}, "ground_state": {"method": "r²SCAN", "program": "dft", "energy_above_hull_meV_per_atom": 31, "magnetic_order": "none"}, "notes_on_the_results": {"notes": ["By Löwdin's projections in the DFT code, Au1's d orbitals hold 9.62 electrons, and dxy + dx²−y² − (dxz + dyz)/2 − dz² is 0.00, with z along the axis of Vzz; Au2's d orbitals hold 9.59 electrons, and dxy + dx²−y² − (dxz + dyz)/2 − dz² is +0.01, with z along the axis of Vzz. These counts move charge from anions to cations, so they compare only between sites with like neighbours, and to about 0.03 electron. A positive imbalance makes Vzz more positive, but uneven p orbitals, which aren't counted, often outweigh it.", "The gradient at Au1 and Au2 is less sure than the known error says. Those of linear gold(I) were 11 to 38% too small, and those of square-planar gold(III) up to 1.9 mm/s off, most of all where the measured one is near zero."]}, "run_times": {"this_property": ["r²SCAN single point with electric field gradients (10 atoms, 1,728 k-points): 3.3 min on 4 vCPUs (Intel Xeon).", "r²SCAN single point with electric field gradients on a coarser k-mesh as a check (10 atoms, 900 k-points): 83 s on 4 vCPUs (Intel Xeon).", "r²SCAN single point (10 atoms, 448 k-points): 41 s on 4 vCPUs (AMD EPYC).", "Together these used 21 vCPU-minutes."]}}